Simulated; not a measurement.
{"formula": "HfRhPtAl", "space_group": "I-4m2", "property": "orbital make-up of the electronic states", "method": {"name": "r²SCAN, with Löwdin's projections of the states", "program": "our DFT code", "known_error": "In our tests on 61 crystals, our DFT code and VASP agreed within 0.05 eV on a centre and 1 point on a share nine times in ten, but another choice of orbitals often changes a share by 10 to 60% of itself, and typically moves a centre by 0.1 eV, or by 0.3 for an early metal's d and 0.7 for a metal's p."}, "notes": ["Our DFT code projects the states on free atoms' orbitals, made orthogonal by Löwdin's method, and our own script averages over energy, so counts and shares are approximate.", "A shell's centre is the mean energy of the middle 80% of its filled states, over all its element's atoms, and its marks are the means around their 10% and 90% points. Its count includes its share of the bonds, so a formally empty shell has one too.", "Energies are from the Fermi level, and states are counted down to −12 eV, or −17 for Hf 5d and Al 3p. A shell may have gaps between its marks, so its centre is a mean and needn't be a level. Weight in a distant band can pull a mark far out, and the centre too.", "Densities of states are of both spins, and are converged to about 5%, except beside narrow peaks and in dips. Those at the Fermi level are averaged over about 0.1 eV, so beside a steep edge they take in its tail.", "The rest of the states lies in shells that aren't named, such as most elements' outer s, or in no orbital, as between the atoms. Most metals' empty p shells aren't projected on, so their neighbours' counts and shares take in part of that weight.", "These states are calculated without spin–orbit coupling, which would split Hf 5d and Pt 5d."], "values": {"filled_shells": {"Hf 5d": {"electrons_per_atom": 3.0, "centre_eV": -3.69, "lower_mark_eV": -6.7, "upper_mark_eV": -0.9}, "Rh 4d": {"electrons_per_atom": 8.3, "centre_eV": -3.22, "lower_mark_eV": -5.5, "upper_mark_eV": -1.8}, "Pt 5d": {"electrons_per_atom": 8.9, "centre_eV": -4.61, "lower_mark_eV": -6.0, "upper_mark_eV": -2.5}, "Al 3p": {"electrons_per_atom": 2.3, "centre_eV": -4.06, "lower_mark_eV": -7.0, "upper_mark_eV": -0.9}}, "states_at_the_fermi_level_per_eV_per_atom": 0.16, "mean_states_per_eV_per_atom_in_ranges_from_the_fermi_level": {"−1.5 to 0 eV": 0.3, "−0.3 to 0 eV": 0.22, "0 to 0.3 eV": 0.14, "0 to 1.5 eV": 0.52}, "shares_at_the_fermi_level_percent": {"Rh 4d": 29, "Hf 5d": 25, "Al 3p": 20, "Pt 5d": 16, "the rest": 10}, "states_at_the_fermi_level_per_eV_per_atom_of_its_element": {"Hf 5d": 0.16, "Rh 4d": 0.19, "Pt 5d": 0.1, "Al 3p": 0.13}}, "structure": {"cell": {"a": 4.124, "c": 7.405}, "sites": [["Hf", "2a", 0, 0, 0], ["Rh", "2c", 0, 0.5, 0.25], ["Pt", "2d", 0, 0.5, 0.75], ["Al", "2b", 0, 0, 0.5]], "relaxed_in": "r²SCAN", "starting_structure": "a calculated one from the Alexandria database"}, "ground_state": {"method": "r²SCAN", "program": "our DFT code", "energy_above_hull_meV_per_atom": 111, "magnetic_order": "none"}, "notes_on_the_results": {"notes": ["Within 1.5 eV of the Fermi level the density of states, per eV and atom and averaged over about 0.1 eV, is highest (1.39) at +0.50 eV. It stays above half of that from +0.33 to +0.68 eV. Within 1.5 eV of the Fermi level it is lowest (0.13) at +0.10 eV."]}, "run_times": {"this_property": ["Our DFT code, r²SCAN single point with density of states (4 atoms, 10×10×10 k-mesh, 18×18×18 k-mesh for the density of states): 66 s on 4 vCPUs (Intel Xeon)."]}}